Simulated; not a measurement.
{"formula": "WO3", "space_group": "P-42_1m", "property": "point defect", "of": {"defect": "interstitial Li"}, "method": {"name": "r²SCAN supercell at one k-point, searched from several starting structures in PBEsol, corrected for its size, and set against HSE06's band edges", "program": "VASP 6.6.1, with our DFT code for the band edges and the permittivity, and pydefect 0.10.1 for the correction", "known_error": "This sort of defect wasn't checked systematically, but donors' levels deeper than 0.1 eV were 0.4 eV from measured ones on average, and anion vacancies' 0.6 eV; formation energies were 0.5 eV off for Schottky and Frenkel pairs, nearly all in halides, and a like calculation of neutral oxygen vacancies was 0.8 eV off."}, "notes": ["Charges from +1 to −1 were calculated, in a supercell of 64 atoms whose images lie 10.7 Å apart. There, at one mean-value k-point, away from Γ, VASP relaxed seven defect structures with PBEsol, and then, with r²SCAN, the best at each charge that the defect held. A relaxation stops, often at its first step in the second functional, once it is predicted to gain under 4 meV more in the first or 8 meV in the second, and that gain is counted. One that runs out of steps may have up to 50 meV left. The size correction (after Kumagai and Oba) uses a static permittivity of 11 to 32 by axis.", "Only its likeliest places were calculated, so a lower one may have been missed. Only the nearest neighbours are listed, so longer bonds may be left out. In such a compound of W, HSE06's gap may be too wide as well as too narrow, and the levels' depths err with it. The edges' error also passes into the formation energies of charged states, and of those with a shallow or localised carrier.", "The remaining notes are on the crystal's structure and ground state.", "The gap in r²SCAN is typically 20 to 30% too narrow, by our tests."], "caution": "Some of these results are doubtful; see the notes after them.", "values": {"host_band_gap_eV": 2.48, "stable_charges": [1, 0], "transition_levels": [{"charges": "+1/0", "above_valence_band_eV": 2.47, "below_conduction_band_eV": 0.01, "kind": "shallow donor"}], "formation_energy_with_fermi_level_at_valence_band_top_eV": {"+1": -2.29, "0": 0.17}, "formation_energy_with_fermi_level_in_mid_gap_eV": -1.06, "growth_for_these_energies": {"favours_the_defect": "most", "chemical_potentials_from_elements_at_0_K_eV": {"Li": -2.81}, "in_equilibrium_with": ["solid W₉O₂₆ (structure by analogy)", "solid Li₂W₂O₇ from the Materials Project"]}}, "structure": {"cell": {"a": 7.563, "c": 3.901}, "sites": [["W", "4e", 0.2309, 0.7309, 0.0599], ["O", "4e", 0.2437, 0.7437, 0.5093], ["O", "8f", 0.0057, 0.2509, 0.005]], "relaxed_in": "r²SCAN", "starting_structure": "a calculated one from the Materials Project"}, "ground_state": {"method": "r²SCAN", "program": "our DFT code", "energy_above_hull_meV_per_atom": 0, "magnetic_order": "none"}, "notes_on_the_results": {"notes": ["The perfect crystal gains by a distortion that a defect or a carrier set off in another calculation, so it is probably unstable at 0 K, and these numbers are for the undistorted form.", "Aligned by the mean electrostatic potential, HSE06's valence-band top lies 0.67 eV below r²SCAN's, and its conduction-band bottom 0.28 eV above r²SCAN's, whose gap is 1.52 eV with the supercell's settings. These values leave out spin–orbit coupling, which narrows the ground state's gap by 0.07 eV. Unless it is said below, a deep level stays put while those edges move, so its depth changes by that edge's shift.", "The level (+1/0) is shallow: no deeper state of its electron was found by a search that began in PBEsol, and a hydrogen-like model with a calculated band mass of 0.38 free-electron masses binds it by roughly 0.011 eV.", "At a charge of +1, it has 4 O at 2.09 to 2.44 Å.", "From its element at 0 K, whatever else that would form, it costs 2.81 eV less.", "O₂ is taken as no richer than at 1000 K and 1 bar, and all else is at 0 K. With the Fermi level less than 2.29 eV above the valence-band top its energy is below zero, so it would form until it had pushed the Fermi level back.", "Another form of this crystal is 4 meV per atom lower, so this one may be unstable to a distortion that this supercell can't hold."]}, "run_times": {"this_property": ["Our DFT code, r²SCAN single point (16 atoms, 54 k-points): 10 s on 4 vCPUs (AMD EPYC).", "Our DFT code, HSE06 single point with band energies (16 atoms, 54 k-points, bands at 1 k-point): 31 s on 16 vCPUs (AMD EPYC).", "Our DFT code, r²SCAN single point with band energies (16 atoms, 108 k-points, bands at 4 k-points): 14 s on 4 vCPUs (AMD EPYC).", "Our DFT code, r²SCAN DFPT Γ-point phonons, permittivity and Born charges with their ground state (16 atoms, 72 k-points, further k-points of its own for the field's response): 56 s on 16 vCPUs (AMD EPYC).", "pydefect, finite-size charge corrections, 9 runs: 1 to 4 s each on 4 vCPUs (AMD EPYC), summing to 20 s.", "Its runs, timed or not, include those on the perfect crystal, and any on an element, but not those behind its hull of competing phases."]}}